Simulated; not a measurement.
{"formula": "Sr2PtO4", "space_group": "I4_1/acd", "property": "relaxed structure and formation energy", "method": {"name": "r²SCAN", "program": "our DFT code", "known_error": "On oxides and halides in our tests, it missed measured formation enthalpies by 0.07 eV per atom and volumes by 1% on average. Its competing phases and elements may have used any of our builds. Put on one zero, their energies agreed within 0.13 meV per atom in nine of ten, but about one magnetic run in fifty ended in another state."}, "notes": ["A learned potential took the relaxation's first steps, and DFT finished it. No distortion of lower symmetry was looked for, except any that an order of spins or orbitals brings, so the crystal may be unstable against one.", "The values with spin–orbit coupling rest on a further run, with no atom moved. All the others leave it out. In our tests on six compounds, our DFT code and VASP differed by 0.01 eV per atom on average in the coupling's effect on the formation energy.", "The hull is built from a list of measured and predicted phases of these elements, in the same method. Most of those were relaxed by a learned potential and then loosely by DFT, which in a few left the potential's cell as it was.", "In our tests the cohesive energies of 22 transition metals missed by 0.4 eV per atom on average, and a compound carries its elements' errors in proportion.", "A label such as O1 counts that element's sites, in the structure's order.", "The formation energy is relative to fcc Sr (ferromagnetic in r²SCAN, unlike the real metal; the moments lower that metal by about 8 meV per Sr atom), fcc Pt and O₂ molecules."], "caution": "Some of these results are doubtful; see the notes after them.", "structure": {"origin_choice": 2, "cell": {"a": 5.494, "c": 26.05}, "sites": [["Sr", "16d", 0, 0.25, 0.0499], ["Pt", "8a", 0, 0.25, 0.375], ["O", "16d", 0, 0.25, 0.2955], ["O", "16f", 0.1855, 0.4355, 0.125]], "relaxed_in": "r²SCAN", "before_relaxation": {"source": "a calculated one from the Alexandria database", "space_group": "I4_1/acd", "origin_choice": 2, "cell": {"a": 5.554, "c": 26.382}, "sites": [["Sr", "16d", 0, 0.25, 0.0495], ["Pt", "8a", 0, 0.25, 0.375], ["O", "16d", 0, 0.25, 0.2952], ["O", "16f", 0.1812, 0.4312, 0.125]]}}, "values": {"formation_energy_eV_per_atom": -2.111, "energy_above_hull_meV_per_atom": 12, "cohesive_energy_eV_per_atom": 5.06, "band_gap_eV": 0.92, "gap_is_direct": true, "least_direct_gap_eV": 0.92, "density_g_per_cm3": 7.34, "volume_Å3_per_atom": 14.04, "magnetic_order": "none", "formation_energy_with_spin_orbit_eV_per_atom": -2.125, "band_gap_with_spin_orbit_eV": 0.82, "least_direct_gap_with_spin_orbit_eV": 0.82, "dimensions_of_bonding": 3, "is_polar": false, "nearest_neighbours_Å": {"Pt–O": 2.01, "Sr–O": 2.43}, "neighbours": {"Sr": "7 O (2 at 2.43, 1 at 2.48 and 4 at 2.75 Å) [2 more O at 3.13 Å]", "Pt": "6 O (4 at 2.01 and 2 at 2.07 Å) [PtO₆ octahedron]", "O1": "1 Pt at 2.07 Å and 5 Sr (1 at 2.48 and 4 at 2.75 Å)", "O2": "2 Pt at 2.01 Å (151° apart) and 2 Sr at 2.43 Å"}, "shortest_distances_of_other_pairs_Å": {"Sr–Pt": 3.37, "Sr–Sr": 3.78, "Pt–Pt": 3.89}, "lowest_mixture_of_other_formulas": [{"formula": "Sr4PtO6", "space_group": "R-3c", "share_of_atoms": 0.524, "formation_energy_eV_per_atom": -2.488, "structure_is_from": "the Materials Project"}, {"formula": "SrPtO3", "space_group": "Cmcm", "share_of_atoms": 0.476, "formation_energy_eV_per_atom": -1.721, "structure_is_by_analogy": true}], "energy_above_that_mixture_meV_per_atom": 12}, "notes_on_the_results": {"notes": ["Through its 7 O, Sr shares edges with 9 Sr and 4 Pt, and corners with 4 Sr and 1 Pt. Through its 6 O, Pt shares edges with 8 Sr, and corners with 2 Sr and 4 Pt (Pt–O–Pt 151°).", "Another structure of this formula, one built by analogy with a form of Mg₂PtO₄, in space group Imma, lies 151 meV per atom above the crystal.", "No moments survive from a start with parallel spins.", "The band gap is direct, at the zone-boundary point k = (0, 0, 1). The valence bands are as high at Γ, to within 0.01 eV. Here k is in the reciprocal axes of the conventional cell.", "In our tests on compounds of Rh, Ir, Pd, Pt or Au with oxygen or a halogen, so narrow a gap in r²SCAN was typically 45 to 65% narrower than HSE06's, which may itself be too wide."]}, "run_times": {"relaxation_and_ground_state": ["The learned potential PET-MAD, first guess at the structure, which DFT may not use (28 atoms): 12 s on 4 vCPUs (AMD EPYC).", "Our DFT code, r²SCAN single point, 3 runs (28 atoms): from 12 s (49 k-points) to 24 s (100 k-points) on 4 vCPUs (AMD EPYC), summing to 56 s.", "Our DFT code, r²SCAN single point (28 atoms, 200 k-points): 12 s on 16 vCPUs (AMD EPYC).", "Our DFT code, r²SCAN relaxation (28 atoms, 64 k-points, 5 steps): 11 s on 16 vCPUs (AMD EPYC).", "Our DFT code, r²SCAN single point with band energies (28 atoms, 64 k-points, bands at 51 k-points): 16 s on 16 vCPUs (AMD EPYC).", "Our DFT code, r²SCAN single point with band energies, 2 runs (28 atoms, 64 k-points): 16 s (bands at 5 k-points) and 18 s (bands at 8 k-points) on 4 vCPUs (AMD EPYC).", "Our DFT code, r²SCAN+SOC single point with band energies (28 atoms, 49 k-points, bands at 6 k-points): 19 s on 16 vCPUs (AMD EPYC).", "Together these used 22 vCPU-minutes."]}}